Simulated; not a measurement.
{"material": "amorphous Sm₀.₆Lu₀.₄O₁.₀₉N₀.₂₇ on 4H-SiC", "family": "amorphous insulators on GaN and silicon carbide", "design": {"channel": "4H-SiC", "host": "Sm", "guest": "Lu", "share": 0.4, "nitrogen": 0.2}, "what": "one cell of amorphous Sm₀.₆Lu₀.₄O₁.₀₉N₀.₂₇", "formula": "Lu17Sm25N12O45", "method": "Quenched from the melt with the learned potential PET-MAD, which also gave the vibrations, and relaxed with its cell in r²SCAN (our DFT code). The gap with vibrations is from one snapshot, so its difference from the gap at rest is noisy. A gap is at Γ. It passes over one filled level for every 20 anions, and up to as many empty ones that are spread over fewer than ten atoms. The optical permittivity is from r²SCAN in VASP.", "check_against_measurements": {"summary": "Barriers for holes were compared with 18 photoemission values from three groups, mostly of simple oxides on GaN. A change of insulator within one group's values was 0.63 eV off, against 1.03 eV for predicting no change, but among the metal oxides alone it was hardly better than predicting no change. Barriers for electrons failed the same check (1.6 eV off, no better than no change), and oxynitrides, the interface's own dipole and the other properties are unchecked.", "properties": {"barrier for holes": {"bar": "missed, with an error in a change of 0.63 eV, where 0.5 was allowed and predicting no change gives 1.03", "least_change_taken_as_resolved": "0.65 eV"}}, "failed": {"barrier for electrons": "an error in a change of 1.63 eV, against a bar of 0.50 and 1.60 for predicting no change"}}, "known_limit": "Against 12 measured cases on GaN and SiC, ten of this method's conduction edges were within about 0.8 eV, as often high as low. MgO's was about 3 eV too low, and that of an oxide of Al and Ti 1.5 eV too high. So a change in the barrier for electrons between insulators was no better than predicting none. Where our DFT code holds a lanthanide's 4f shell in the core, it uses pslibrary's PAW files with an added f projector. That projector was set by agreement with VASP, so a repeat in VASP isn't wholly independent.", "caveats": ["The learned potential treated Sm as Y. DFT has Sm with its 4f shell in the core, so the edges leave out any 4f levels.", "By our own rule, a cell is partly crystallised if its cations' strongest Bragg peak is over half a perfect crystal's. Glassy ones have 0.15 to 0.4 of it, and some lie between.", "The hybrid's gaps of these glasses can miss those of real films by about 2 eV either way. Silica's is 9.9 eV against a measured 8.9 (Afanas'ev and Stesmans, 2000), and MgO's barriers on GaN are 2.3 eV for holes and 0.1 for electrons, against a measured 1.2 and 2.8 (Supardan and colleagues, 2019)."], "quench_ps": 14.1, "partly_crystallised": false, "density_g_cm3": 8.171, "optical_permittivity_zz": 4.605, "gap_ev": {"r2scan": 2.78, "hse06": 3.529, "dielectric_dependent_pbe0": 4.003, "dielectric_dependent_pbe0_with_vibrations": 3.798}, "cations": {"Lu": {"anions_around": 5.882, "median_bond_angstrom": 2.243}, "Sm": {"anions_around": 6.12, "median_bond_angstrom": 2.375}}, "largest_force_left_ev_angstrom": 0.039, "structure_from_learned_potential": {"lattice_angstrom": [[11.508, 0.0, 0.0], [0.0, 11.508, 0.0], [0.0, 0.0, 11.508]], "sites_fractional": [["O", 0.7432, 0.795, 0.7152], ["Lu", 0.352, 0.1774, 0.8012], ["Lu", 0.0857, 0.9332, 0.4214], ["O", 0.7328, 0.3272, 0.6728], ["N", 0.98, 0.0055, 0.7571], ["Sm", 0.0882, 0.1229, 0.9075], ["O", 0.7128, 0.9133, 0.4742], ["Lu", 0.5855, 0.06, 0.536], ["Sm", 0.6152, 0.7675, 0.5505], ["O", 0.2673, 0.5661, 0.3347], ["Sm", 0.9922, 0.9176, 0.113], ["O", 0.0024, 0.7291, 0.8182], ["O", 0.9952, 0.5009, 0.9232], ["O", 0.2389, 0.4531, 0.5446], ["N", 0.4824, 0.2495, 0.198], ["Sm", 0.12, 0.5965, 0.4857], ["O", 0.7156, 0.0413, 0.7094], ["O", 0.2492, 0.2442, 0.6561], ["Sm", 0.8549, 0.9446, 0.6126], ["O", 0.7162, 0.0835, 0.1883], ["O", 0.7702, 0.5494, 0.7396], ["Lu", 0.8927, 0.4212, 0.3015], ["O", 0.3472, 0.7603, 0.1249], ["O", 0.8332, 0.8614, 0.2362], ["Sm", 0.8965, 0.6734, 0.9808], ["O", 0.4789, 0.8543, 0.6647], ["O", 0.5819, 0.7879, 0.1864], ["N", 0.7053, 0.1622, 0.4431], ["Sm", 0.6446, 0.4239, 0.0321], ["Sm", 0.623, 0.2955, 0.3301], ["Lu", 0.1216, 0.8765, 0.7508], ["Sm", 0.8196, 0.2079, 0.0831], ["O", 0.7085, 0.6042, 0.991], ["O", 0.9827, 0.581, 0.3366], ["O", 0.2588, 0.5338, 0.8081], ["O", 0.4835, 0.5924, 0.8805], ["O", 0.7441, 0.3678, 0.1875], ["Lu", 0.6463, 0.6649, 0.8223], ["O", 0.4793, 0.5029, 0.1002], ["O", 0.4184, 0.0398, 0.9108], ["O", 0.5731, 0.8133, 0.9293], ["Sm", 0.0977, 0.3929, 0.0408], ["Lu", 0.5546, 0.9608, 0.8098], ["O", 0.4667, 0.7473, 0.4277], ["Sm", 0.8598, 0.7245, 0.3693], ["Sm", 0.8499, 0.2505, 0.5373], ["Lu", 0.5145, 0.1419, 0.0405], ["O", 0.7537, 0.6411, 0.5052], ["Sm", 0.8991, 0.6713, 0.6617], ["Sm", 0.6897, 0.911, 0.0955], ["O", 0.2225, 0.8332, 0.3393], ["Lu", 0.5057, 0.6831, 0.0538], ["O", 0.2104, 0.0492, 0.7884], ["N", 0.7699, 0.312, 0.9286], ["Sm", 0.3061, 0.2906, 0.4848], ["Sm", 0.3736, 0.4162, 0.2359], ["O", 0.1508, 0.0062, 0.0439], ["N", 0.6636, 0.0635, 0.9459], ["O", 0.271, 0.6945, 0.5793], ["N", 0.2588, 0.7913, 0.8571], ["Sm", 0.3961, 0.5725, 0.4802], ["Lu", 0.6467, 0.2181, 0.807], ["O", 0.2472, 0.2767, 0.2838], ["Sm", 0.1513, 0.6501, 0.9255], ["N", 0.4415, 0.0119, 0.4137], ["Lu", 0.0779, 0.1999, 0.3072], ["O", 0.9839, 0.301, 0.167], ["Sm", 0.3058, 0.9169, 0.0002], ["Lu", 0.4372, 0.8547, 0.2738], ["Sm", 0.3687, 0.4384, 0.9382], ["Lu", 0.1984, 0.685, 0.2082], ["Lu", 0.3702, 0.1216, 0.2753], ["Lu", 0.8283, 0.9937, 0.87], ["N", 0.0523, 0.7273, 0.0879], ["O", 0.9834, 0.31, 0.4116], ["N", 0.4703, 0.4005, 0.4199], ["Sm", 0.342, 0.8769, 0.5245], ["Lu", 0.1042, 0.1176, 0.6268], ["O", 0.8397, 0.8533, 0.9906], ["N", 0.2012, 0.2956, 0.912], ["Sm", 0.8071, 0.0271, 0.3434], ["N", 0.9711, 0.7932, 0.5098], ["N", 0.4965, 0.2909, 0.9097], ["O", 0.1736, 0.9394, 0.5843], ["O", 0.2318, 0.5202, 0.0758], ["Lu", 0.6748, 0.4813, 0.5775], ["O", 0.9457, 0.071, 0.5044], ["O", 0.003, 0.0298, 0.275], ["O", 0.9273, 0.0764, 0.0037], ["O", 0.5012, 0.1271, 0.6961], ["Sm", 0.1521, 0.4021, 0.7146], ["O", 0.764, 0.4033, 0.434], ["O", 0.5362, 0.6032, 0.6332], ["Sm", 0.3708, 0.6826, 0.7471], ["Sm", 0.8743, 0.3975, 0.7973], ["O", 0.9973, 0.2731, 0.6996], ["O", 0.4184, 0.0016, 0.1476], ["O", 0.1808, 0.126, 0.4448], ["O", 0.0196, 0.5282, 0.6342]]}, "structure_after_r2scan": {"lattice_angstrom": [[11.67, 0.016, -0.777], [0.016, 11.6, 0.014], [-0.777, 0.014, 11.494]], "sites_fractional": [["O", 0.7093, 0.811, 0.7299], ["Lu", 0.3715, 0.168, 0.7895], ["Lu", 0.0304, 0.9198, 0.42], ["O", 0.73, 0.3452, 0.6689], ["N", 0.9803, 0.9935, 0.755], ["Sm", 0.1081, 0.1251, 0.9078], ["O", 0.6557, 0.9061, 0.4285], ["Lu", 0.5647, 0.0666, 0.5283], ["Sm", 0.5913, 0.7721, 0.5536], ["O", 0.2361, 0.5673, 0.3316], ["Sm", 0.0287, 0.9229, 0.1329], ["O", 0.0096, 0.7236, 0.8147], ["O", 0.0115, 0.497, 0.9504], ["O", 0.2432, 0.4363, 0.5435], ["N", 0.4525, 0.2552, 0.1612], ["Sm", 0.0988, 0.567, 0.4716], ["O", 0.6985, 0.0556, 0.7036], ["O", 0.2401, 0.233, 0.661], ["Sm", 0.8371, 0.9581, 0.6105], ["O", 0.6951, 0.0982, 0.1815], ["O", 0.7978, 0.5752, 0.802], ["Lu", 0.8781, 0.4151, 0.2986], ["O", 0.3801, 0.7696, 0.1397], ["O", 0.8639, 0.865, 0.2447], ["Sm", 0.91, 0.6682, 0.9815], ["O", 0.4809, 0.9154, 0.6261], ["O", 0.6261, 0.7744, 0.2102], ["N", 0.7021, 0.1559, 0.4516], ["Sm", 0.6544, 0.4341, 0.0147], ["Sm", 0.6165, 0.2784, 0.3092], ["Lu", 0.118, 0.8608, 0.7449], ["Sm", 0.8321, 0.1965, 0.0847], ["O", 0.7218, 0.6234, 0.0212], ["O", 0.934, 0.583, 0.3297], ["O", 0.2653, 0.519, 0.8197], ["O", 0.5042, 0.5711, 0.9004], ["O", 0.736, 0.3463, 0.1789], ["Lu", 0.6447, 0.6621, 0.8316], ["O", 0.5096, 0.502, 0.1303], ["O", 0.4492, 0.0293, 0.8908], ["O", 0.5727, 0.8064, 0.9326], ["Sm", 0.1193, 0.3799, 0.0743], ["Lu", 0.5788, 0.9458, 0.8033], ["O", 0.4234, 0.7652, 0.4099], ["Sm", 0.8005, 0.7188, 0.3518], ["Sm", 0.8537, 0.2622, 0.5452], ["Lu", 0.5418, 0.1344, 0.0389], ["O", 0.7196, 0.6326, 0.5106], ["Sm", 0.888, 0.6619, 0.6566], ["Sm", 0.7091, 0.8952, 0.0835], ["O", 0.1631, 0.8567, 0.3226], ["Lu", 0.5229, 0.6743, 0.0733], ["O", 0.2197, 0.0337, 0.7974], ["N", 0.7763, 0.3111, 0.9264], ["Sm", 0.332, 0.2601, 0.501], ["Sm", 0.3775, 0.4219, 0.2411], ["O", 0.204, 0.0285, 0.0771], ["N", 0.6906, 0.0561, 0.9428], ["O", 0.2455, 0.6811, 0.5755], ["N", 0.2657, 0.7787, 0.8551], ["Sm", 0.3738, 0.5725, 0.4859], ["Lu", 0.6512, 0.2221, 0.7945], ["O", 0.2369, 0.2727, 0.271], ["Sm", 0.1649, 0.64, 0.9396], ["N", 0.4202, 0.0435, 0.3821], ["Lu", 0.0757, 0.2085, 0.3287], ["O", 0.9801, 0.3123, 0.1829], ["Sm", 0.3319, 0.9179, 0.9862], ["Lu", 0.496, 0.8805, 0.2825], ["Sm", 0.3784, 0.409, 0.9603], ["Lu", 0.2308, 0.7173, 0.2249], ["Lu", 0.3391, 0.1218, 0.2133], ["Lu", 0.8486, 0.9943, 0.8749], ["N", 0.0877, 0.7366, 0.0893], ["O", 0.9893, 0.3255, 0.4289], ["N", 0.4832, 0.4072, 0.4315], ["Sm", 0.3108, 0.9153, 0.4844], ["Lu", 0.1051, 0.1037, 0.6271], ["O", 0.8644, 0.8575, 0.9953], ["N", 0.2059, 0.297, 0.9245], ["Sm", 0.7888, 0.0292, 0.3426], ["N", 0.9183, 0.8039, 0.5112], ["N", 0.508, 0.2778, 0.8958], ["O", 0.1488, 0.9256, 0.5781], ["O", 0.2574, 0.5113, 0.0871], ["Lu", 0.6439, 0.4666, 0.5431], ["O", 0.9426, 0.0738, 0.5034], ["O", 0.9779, 0.0611, 0.2726], ["O", 0.9584, 0.0807, 0.0054], ["O", 0.4761, 0.1783, 0.6454], ["Sm", 0.1514, 0.3894, 0.7155], ["O", 0.7528, 0.3997, 0.4224], ["O", 0.5292, 0.6127, 0.6483], ["Sm", 0.3605, 0.6597, 0.7533], ["Sm", 0.8859, 0.3982, 0.8124], ["O", 0.9992, 0.2561, 0.7161], ["O", 0.4638, 0.9982, 0.135], ["O", 0.1863, 0.1157, 0.4612], ["O", 0.004, 0.5142, 0.6296]]}, "run_times": ["r²SCAN and HSE06 on the channel's crystal in our DFT code (8 atoms): 8 s on 16 vCPUs (Intel Xeon).", "melt, quench and vibrations of the glass with PET-MAD, 6 runs (99 atoms): 1,732 to 2,058 s each on 4 vCPUs (AMD EPYC).", "r²SCAN relaxation of the glass in our DFT code, 6 runs (99 atoms): 402 to 1,537 s each on 16 vCPUs (Intel Xeon).", "levels of the glass in our DFT code, once with HSE06 and twice with dielectric-dependent PBE0, 6 runs (99 atoms): 718 to 1,061 s each on 16 vCPUs (Intel Xeon).", "melt and quench of the insulator on the channel with PET-MAD, 10 runs (273 atoms): 756 to 3,607 s each on 16 vCPUs (AMD EPYC, Intel Xeon).", "r²SCAN relaxation of the stack in our DFT code, 10 runs (369 atoms): 290 to 799 s each on 16 vCPUs (Intel Xeon)."]}